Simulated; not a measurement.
{"formula": "Y3Ir3In2Sn", "space_group": "Amm2", "property": "relaxed structure and formation energy", "method": {"name": "r²SCAN", "program": "our DFT code", "known_error": "On alloys and other crystals with few anions or none in our tests, it missed measured formation enthalpies by 0.05 eV per atom and volumes by 1.5% on average. Its competing phases and elements may have used any of our builds. Put on one zero, their energies agreed within 0.13 meV per atom in nine of ten, but about one magnetic run in fifty ended in another state."}, "notes": ["A learned potential took the relaxation's first steps, and DFT finished it. No distortion of lower symmetry was looked for, except any that an order of spins or orbitals brings, so the crystal may be unstable against one.", "The values with spin–orbit coupling rest on a further run, with no atom moved. All the others leave it out. In our tests on six compounds, our DFT code and VASP differed by 0.01 eV per atom on average in the coupling's effect on the formation energy.", "The hull is built from a list of measured and predicted phases of these elements, in the same method. Most of those were relaxed by a learned potential and then loosely by DFT, which in a few left the potential's cell as it was.", "In our tests the cohesive energies of 22 transition metals missed by 0.4 eV per atom on average, and a compound carries its elements' errors in proportion.", "The states at the Fermi level are averaged over about 0.1 eV.", "A label such as Y1 counts that element's sites, in the structure's order.", "Our list of phases has no other structure of this formula, so none was compared.", "r²SCAN puts grey tin, the reference for Sn, about 0.1 eV per atom too far below white tin, the metal (against the real difference in Mehl et al., arXiv:2010.07168). So a metal's formation energy can be about 0.1 eV too high for each Sn atom, as our fit to measured intermetallics also finds, with a wide scatter. That changes its energy above the hull only where elemental Sn is a competing phase."], "structure": {"cell": {"a": 3.949, "b": 12.977, "c": 7.448}, "sites": [["Y", "2a", 0, 0, 0], ["Y", "4d", 0, 0.2032, 0.3907], ["Ir", "2a", 0, 0, 0.5863], ["Ir", "4e", 0.5, 0.1653, 0.0981], ["In", "4e", 0.5, 0.1283, 0.7234], ["Sn", "2b", 0.5, 0, 0.3382]], "relaxed_in": "r²SCAN", "before_relaxation": {"source": "a calculated one from the Open Quantum Materials Database", "space_group": "Amm2", "cell": {"a": 3.959, "b": 13.085, "c": 7.495}, "sites": [["Y", "2a", 0, 0, 0], ["Y", "4d", 0, 0.2032, 0.3907], ["Ir", "2a", 0, 0, 0.587], ["Ir", "4e", 0.5, 0.1651, 0.098], ["In", "4e", 0.5, 0.1288, 0.7238], ["Sn", "2b", 0.5, 0, 0.3372]]}}, "values": {"formation_energy_eV_per_atom": -0.836, "energy_above_hull_meV_per_atom": 2, "cohesive_energy_eV_per_atom": 5.48, "band_gap_eV": 0.0, "states_at_fermi_level_per_eV_per_atom": 0.64, "unenhanced_sommerfeld_coefficient_mJ_per_K2_per_mol_of_atoms": 1.51, "density_g_per_cm3": 10.37, "volume_Å3_per_atom": 21.2, "magnetic_order": "none", "formation_energy_with_spin_orbit_eV_per_atom": -0.823, "band_gap_with_spin_orbit_eV": 0.0, "states_at_fermi_level_with_spin_orbit_per_eV_per_atom": 0.62, "dimensions_of_bonding": 3, "is_polar": true, "nearest_neighbours_Å": {"Ir–Sn": 2.7, "Ir–In": 2.78, "Y–Ir": 2.98}, "neighbours": {"Y1": "5 Ir (4 at 3.01 and 1 at 3.08 Å), 2 Sn at 3.20 Å and 4 In at 3.30 Å", "Y2": "5 Ir (2 at 2.98, 1 at 3.01 and 2 at 3.03 Å), 4 In (2 at 3.20 and 2 at 3.31 Å) and 2 Sn at 3.32 Å", "Ir1": "2 Sn at 2.70 Å, 4 In at 2.78 Å and 3 Y (2 at 3.01 and 1 at 3.08 Å)", "Ir2": "1 Sn at 2.79 Å, 2 In at 2.83 and 2.84 Å and 6 Y (2 at 2.98, 2 at 3.01 and 2 at 3.03 Å)", "In": "4 Ir (2 at 2.78, 1 at 2.83 and 1 at 2.84 Å), 6 Y (2 at 3.20, 2 at 3.30 and 2 at 3.31 Å), 1 Sn at 3.32 Å and 1 In at 3.33 Å", "Sn": "4 Ir (2 at 2.70 and 2 at 2.79 Å), 6 Y (2 at 3.20 and 4 at 3.32 Å) and 2 In at 3.32 Å"}, "shortest_distances_of_other_pairs_Å": {"Y–Y": 3.92, "Ir–Ir": 3.95, "Sn–Sn": 3.95}, "lowest_mixture_of_other_formulas": [{"formula": "YIrIn", "space_group": "P-62m", "share_of_atoms": 0.667, "formation_energy_eV_per_atom": -0.803, "structure_is_by_analogy": true}, {"formula": "YIrSn", "space_group": "P-62m", "share_of_atoms": 0.333, "formation_energy_eV_per_atom": -0.91, "structure_is_by_analogy": true}], "energy_above_that_mixture_meV_per_atom": 2}, "notes_on_the_results": {"notes": ["The formation energy is relative to hcp Y (ferromagnetic in r²SCAN, unlike the real metal; the moments lower that metal by about 40 meV per Y atom), fcc Ir, tetragonal In and grey Sn.", "No lower state came from starting with parallel or opposed spins."]}, "run_times": {"relaxation_and_ground_state": ["The learned potential PET-MAD, first guess at the structure, which DFT may not use (9 atoms): 15 s on 4 vCPUs (AMD EPYC).", "Our DFT code, r²SCAN single point, 9 runs (9 atoms): from 12 s (168 k-points, light settings) to 37 s (480 k-points) on 4 vCPUs (AMD EPYC), summing to 3.5 min.", "Our DFT code, r²SCAN single point, 3 runs (18 atoms, spin-polarised, light settings): from 20 s (84 k-points) to 22 s (96 k-points) on 16 vCPUs (AMD EPYC), summing to 63 s.", "Our DFT code, r²SCAN relaxation (9 atoms, 225 k-points, 6 steps): 15 s on 16 vCPUs (AMD EPYC).", "Our DFT code, r²SCAN single point with band energies (9 atoms, 240 k-points, bands at 211 k-points): 12 s on 16 vCPUs (AMD EPYC).", "Our DFT code, r²SCAN single point with density of states (9 atoms, 128 k-points, 1,024-point k-mesh for the density of states): 14 s on 16 vCPUs (AMD EPYC).", "Our DFT code, r²SCAN+SOC single point with density of states (9 atoms, 128 k-points, 1,024-point k-mesh for the density of states): 38 s on 16 vCPUs (AMD EPYC).", "Together these used 53 vCPU-minutes."]}}